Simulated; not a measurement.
{"formula": "NaLi2Tl3Br6", "space_group": "C2/m", "property": "band gap", "method": {"name": "HSE06, without phonons or spin–orbit coupling, but for the values that name the coupling", "program": "dft", "known_error": "In our tests on ten halides of Tl or Pb, HSE06 without spin–orbit coupling missed the measured gap by 0.3 eV on average, either way."}, "notes": ["HSE06's band edges were sought on its k-mesh, at points where the ground state's bands lie at or near their edges, and where its own levels pointed to a narrower gap. So a place that symmetry doesn't fix is usually taken from those bands, and is only rough.", "The change that spin–orbit coupling makes to the gap is from HSE06 made self-consistent with it.", "In our tests on five halides of Tl or Pb, HSE06's gap with the coupling was 0.4 to 1.0 eV narrower than the measured one.", "Coordinates of k are in the reciprocal axes of the conventional cell."], "values": {"band_gap_eV": 3.02, "gap_type": "indirect", "valence_top_at": "zone-boundary point k = (1, 0, −0.5)", "conduction_bottom_at": "zone-boundary point k = (0.5, 0.5, 0)", "least_direct_gap_eV": 3.37, "least_direct_gap_at": "near k = (1.17, 0, −0.25)", "band_gap_with_spin_orbit_eV": 2.84, "least_direct_gap_with_spin_orbit_eV": 3.18}, "structure": {"cell": {"a": 19.179, "b": 4.194, "c": 8.894, "beta": 108.76}, "sites": [["Na", "2a", 0, 0, 0], ["Li", "4i", 0.3287, 0, 0.6624], ["Tl", "2c", 0, 0, 0.5], ["Tl", "4i", 0.3379, 0, 0.1775], ["Br", "4i", 0.1645, 0, 0.1088], ["Br", "4i", 0.179, 0, 0.5518], ["Br", "4i", 0.4794, 0, 0.7623]], "relaxed_in": "r²SCAN+rVV10", "starting_structure": "a calculated one from the Alexandria database"}, "ground_state": {"method": "r²SCAN+rVV10", "program": "dft", "energy_above_hull_meV_per_atom": 44, "band_gap_eV": 2.56, "band_gap_with_spin_orbit_eV": 2.38, "magnetic_order": "none"}, "run_times": {"this_property": ["HSE06 single point with band energies, 2 runs (12 atoms, bands at 4 k-points): 15 s (15 k-points) and 24 s (36 k-points) on 16 vCPUs (Intel Xeon).", "HSE06+SOC single point with band energies (12 atoms, 15 k-points, bands at 4 k-points): 85 s on 16 vCPUs (Intel Xeon).", "Together these used 33 vCPU-minutes."]}}